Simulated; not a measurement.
{"property": "core-level binding energies and their shifts (XPS)", "surface": "bare NiSi(010), in the setting Pnma, whose b is the shortest axis", "species": "SiHCl3 (trichlorosilane), after a reaction on the surface. It is split into Cl2HSi (bonded to the surface's Ni and Si) and Cl (bonded to the surface's Si). Within the adsorbate 1 Si–Cl bond opened.", "structure_from": "r²SCAN+rVV10 in our DFT code relaxed it, after a search with a learned potential. That search was for the whole adsorbate and met this product on the way, so other products may lie lower, and the barrier to it wasn't calculated. In that functional it lies at -2.07 eV from the clean slab and the free adsorbate.", "series": ["Core levels of the products of the adsorption of the chlorosilanes on bare NiSi(010), in the setting Pnma, whose b is the shortest axis, changing the number of Cl", "Core levels of the products of the adsorption of SiHCl3 on bare silicides and aluminides, changing the compound"], "slab": "The slab was cut from the bulk crystal, with 5 atomic layers. The lowest 2 are held at the bulk's places. Here its cell has 40 Ni, 41 Si, H and 3 Cl in all, on 1.13 nm², which makes 0.89 of the added species per nm². This five-layer slab takes a (1×2) distortion of up to 0.5 Å, which is calculated and not a measured one, and an adsorbate can change it. The clean face is metastable, as a rearranged form of a slab of 80 atoms lies about 0.1 eV lower in r²SCAN+rVV10.", "definition": "A binding energy is the energy that takes one electron out of that atom's core shell, with the other electrons relaxed and the nuclei held, as in the main line of an X-ray photoelectron spectrum (XPS). It counts from the Fermi level. For a shift from a gas, the clean face's work function is added. A shift is this line less the other, so that a positive one is a higher binding energy. Its initial-state part is the change in the depth of the shell's Kohn–Sham level without a hole, and its final-state part is the rest, which is negative where the hole is better screened. Satellites, multiplets and vibrations are left out.", "method": "Plane-wave PAW DFT in VASP 6.6.1, in r²SCAN, RPBE and PBEsol, all on that one structure, with a cutoff of 450 eV, real-space projectors, Gaussian smearing of 0.15 eV, a shifted 3×3 mesh, and the Coulomb kernel cut off across the vacuum. The PAW files are Ni, Si_GW, H and Cl_GW. Each energy is the difference of two self-consistent total energies, with and without the hole (ΔSCF). The hole is spherical and has no spin, and the rest of the core is frozen. The runs have no spin. The electron goes to the Fermi level. Our own classical correction, for a charge and its mirror image with the calculated dipole, takes out the repulsion of the hole's periodic images. Charges are Bader's, from critic2, and count the hole's own. They're only a rough guide to a shift, since a hole makes its atom's basin swell, and the border between two atoms of one element moves easily. So a species' gain of Bader electrons overstates what the hole draws from the slab, most of all where its atom is bonded to the surface. A bond here is a distance within about 0.4 Å of the sum of two covalent radii. For H that is 0.3 Å, so a line's fragment may be named without an H that bridges to the surface.", "scale": "The calculation gives only differences, so each functional is made to match one measured line of each element, which no shift depends on: Si 2p3/2 at 107.1 eV in SiH4 gas (our estimate from the 107.3 eV that Ozaki et al., 2016 give for Si 2p, which we take for the doublet's centre); Cl 2p3/2 at 207.39 eV in HCl gas (as given by Beach, 1985); Ni 2p3/2 at 852.8 eV from the Fermi level in NiAl (as given by Hsu et al., 1988).", "known_errors": "Our lab check was on faces of metals, clean and with atoms or small molecules. r²SCAN missed 19 measured shifts of the substrate's own top atoms by 0.07 eV on average, or 20% of their mean size (RPBE by 0.06 eV and PBEsol by 0.06 eV), and by 0.1 at most, and had the right sign in 15 of the 15 of 0.2 eV or more. It missed 34 binding energies by 0.20 eV on average, or 0.05% (RPBE by 0.26 eV and PBEsol by 0.27 eV), and by 0.7 at most. In a change of those from one species or surface to another it missed by 0.29 eV, or 23% of the changes' mean size. That met our own marks. It had no case like this one, with such a species on this sort of substrate, so these values' errors may be larger. The scale of Ni is set in a metallic crystal, and carries over to other materials less well. On such scales r²SCAN's binding energies of gases were off from measurements by -0.1 to +0.1 eV for Sn, -1.2 to -0.3 eV for Ti, -1.1 to -0.3 eV for Cr, +0.3 to +0.4 eV for Fe and +0.2 to +0.9 eV for Co (at most 0.3%), and no other element was tested. A distance between such a line and another element's has that error too, and shifts between like compounds should be surer. On the molecules by which we chose the PAW files, r²SCAN's shifts differed on average from those of all-electron PySCF, whose whole core relaxes, by 0.18 eV for Si (7%; 6 molecules; 0.11 eV in the final-state part alone), 0.09 eV for Cl (3%; 7 molecules; 0.03 eV in the final-state part alone) and 0.08 eV for Ni (8%; 3 molecules; 0.23 eV in the final-state part alone). In tests on Al, Cu or Ru, a line moved by 0.02 eV on average and 0.07 at most with the holes twice as far apart, at the same coverage (6 holes, in PBEsol); by 0.01 eV on average and 0.02 at most with a finer k-mesh (6 holes, in PBEsol); by 0.04 eV on average and 0.14 at most with a cutoff of 600 eV and exact projectors (6 holes, in r²SCAN). At the top of a tall species the holes' distance moved one by 0.11 eV. No thicker slab of a metal was tested. No shift of a surface species from a free molecule was checked against measurements, and such a one also has the error of the face's vacuum level. The lines are for this coverage, and include the field of the species in the other cells. In three PBEsol tests outside metals, a quarter of the coverage moved a line by 0.14 to 0.37 eV, or 14 to 27% of the species' change to the vacuum level. A line also depends on its structure: bonds 0.02 Å shorter moved one molecule's Hf 4f by 0.22 eV.", "substrate": {"about": "Its own lines are of a hole in a supercell of 96 atoms of the bulk crystal, at the slab's calculated lattice. The scales' crystals have lattices of their own, so even a pure metal's line can differ a little from the one that sets its scale.", "binding_energy_eV": {"Ni 2p3/2": {"r²SCAN": 853.74, "RPBE": 853.68, "PBEsol": 853.66}, "Si 2p3/2": {"r²SCAN": 99.57, "RPBE": 99.68, "PBEsol": 99.77}}, "clean_face's_work_function_eV": {"r²SCAN": 4.72, "RPBE": 4.54, "PBEsol": 4.73}, "work_function_with_the_species_in_r²SCAN_eV": 4.82}, "lines": [{"line": "Si 2p3/2", "atom": "Si1", "which_is": "Si in Cl2HSi, bonded to H and 2 Cl, and to Si of the surface", "atoms_like_it_with_itself": 1, "bond_lengths_ang": {"H": [1.48], "Cl": [2.06, 2.14], "surface Si": [2.31]}, "height_over_the_clean_face's_outermost_heavy_atom_ang": 2.3, "binding_energy_eV": {"r²SCAN": 101.42, "RPBE": 101.34, "PBEsol": 101.34}, "shifts": [{"from": "the substrate's own line", "eV": {"r²SCAN": 1.85, "RPBE": 1.66, "PBEsol": 1.58}, "initial-state_part_in_r²SCAN_eV": 0.9, "final-state_part_in_r²SCAN_eV": 0.95}, {"from": "free SiHCl3's Si bonded to H and 3 Cl", "eV": {"r²SCAN": -3.41, "RPBE": -3.44, "PBEsol": -3.31}, "initial-state_part_in_r²SCAN_eV": -0.77, "final-state_part_in_r²SCAN_eV": -2.64}], "in_r²SCAN": {"bader_charge_without_and_with_the_hole_e": [1.71, 1.06], "species'_gain_of_bader_electrons_with_the_hole": 0.82, "correction_for_the_hole's_images_already_included_eV": -0.03}}, {"line": "Cl 2p3/2", "atom": "Cl2", "which_is": "Cl, bonded to Si of the surface", "atoms_like_it_with_itself": 1, "bond_lengths_ang": {"surface Si": [2.11]}, "height_over_the_clean_face's_outermost_heavy_atom_ang": 2.0, "binding_energy_eV": {"r²SCAN": 198.73, "RPBE": 198.72, "PBEsol": 198.74}, "shifts": [{"from": "free SiHCl3's Cl bonded to Si", "eV": {"r²SCAN": -3.16, "RPBE": -3.25, "PBEsol": -3.12}, "initial-state_part_in_r²SCAN_eV": -0.4, "final-state_part_in_r²SCAN_eV": -2.76}], "in_r²SCAN": {"bader_charge_without_and_with_the_hole_e": [-0.76, -0.09], "species'_gain_of_bader_electrons_with_the_hole": 0.44, "correction_for_the_hole's_images_already_included_eV": -0.02}}, {"line": "Cl 2p3/2", "atom": "Cl3", "which_is": "Cl in Cl2HSi, bonded to Si, and to Ni of the surface", "atoms_like_it_with_itself": 1, "bond_lengths_ang": {"Si": [2.14], "surface Ni": [2.45]}, "height_over_the_clean_face's_outermost_heavy_atom_ang": 2.5, "binding_energy_eV": {"r²SCAN": 199.59, "RPBE": 199.57, "PBEsol": 199.56}, "shifts": [{"from": "free SiHCl3's Cl bonded to Si", "eV": {"r²SCAN": -2.3, "RPBE": -2.4, "PBEsol": -2.3}, "initial-state_part_in_r²SCAN_eV": 0.26, "final-state_part_in_r²SCAN_eV": -2.56}], "in_r²SCAN": {"bader_charge_without_and_with_the_hole_e": [-0.71, -0.07], "species'_gain_of_bader_electrons_with_the_hole": 0.58, "correction_for_the_hole's_images_already_included_eV": -0.05}}, {"line": "Cl 2p3/2", "atom": "Cl4", "which_is": "Cl in Cl2HSi, bonded to Si", "atoms_like_it_with_itself": 1, "bond_lengths_ang": {"Si": [2.06]}, "height_over_the_clean_face's_outermost_heavy_atom_ang": 3.0, "binding_energy_eV": {"r²SCAN": 199.52, "RPBE": 199.49, "PBEsol": 199.48}, "shifts": [{"from": "free SiHCl3's Cl bonded to Si", "eV": {"r²SCAN": -2.37, "RPBE": -2.48, "PBEsol": -2.38}, "initial-state_part_in_r²SCAN_eV": -0.08, "final-state_part_in_r²SCAN_eV": -2.29}], "in_r²SCAN": {"bader_charge_without_and_with_the_hole_e": [-0.75, -0.05], "species'_gain_of_bader_electrons_with_the_hole": 0.57, "correction_for_the_hole's_images_already_included_eV": -0.07}}, {"line": "Ni 2p3/2", "atom": "Ni5", "which_is": "surface Ni bonded to 4 Si, and to Cl of the species", "atoms_like_it_with_itself": 1, "bond_lengths_ang": {"Si": [2.22, 2.28, 2.33, 2.34], "species Cl": [2.45]}, "height_over_the_clean_face's_outermost_heavy_atom_ang": 0.2, "binding_energy_eV": {"r²SCAN": 852.83, "RPBE": 852.79, "PBEsol": 852.79}, "shifts": [{"from": "the substrate's own line", "eV": {"r²SCAN": -0.91, "RPBE": -0.89, "PBEsol": -0.88}, "initial-state_part_in_r²SCAN_eV": -0.92, "final-state_part_in_r²SCAN_eV": 0.01}], "in_r²SCAN": {"bader_charge_without_and_with_the_hole_e": [-0.38, 0.0], "correction_for_the_hole's_images_already_included_eV": 0.0}}, {"line": "Si 2p3/2", "atom": "Si6", "which_is": "surface Si bonded to 4 Ni and Si, and to Si of the species", "atoms_like_it_with_itself": 1, "bond_lengths_ang": {"Ni": [2.33, 2.37, 2.37, 2.42], "Si": [2.45], "species Si": [2.31]}, "height_over_the_clean_face's_outermost_heavy_atom_ang": 0.1, "binding_energy_eV": {"r²SCAN": 99.18, "RPBE": 99.29, "PBEsol": 99.41}, "shifts": [{"from": "the substrate's own line", "eV": {"r²SCAN": -0.39, "RPBE": -0.38, "PBEsol": -0.36}, "initial-state_part_in_r²SCAN_eV": -0.43, "final-state_part_in_r²SCAN_eV": 0.04}], "in_r²SCAN": {"bader_charge_without_and_with_the_hole_e": [0.47, -0.77], "correction_for_the_hole's_images_already_included_eV": 0.0}}, {"line": "Si 2p3/2", "atom": "Si7", "which_is": "surface Si bonded to 4 Ni and Si, and to Cl of the species", "atoms_like_it_with_itself": 1, "bond_lengths_ang": {"Ni": [2.26, 2.37, 2.41, 2.45], "Si": [2.48], "species Cl": [2.11]}, "height_over_the_clean_face's_outermost_heavy_atom_ang": 0.1, "binding_energy_eV": {"r²SCAN": 99.87, "RPBE": 99.93, "PBEsol": 100.03}, "shifts": [{"from": "the substrate's own line", "eV": {"r²SCAN": 0.31, "RPBE": 0.25, "PBEsol": 0.27}, "initial-state_part_in_r²SCAN_eV": 0.22, "final-state_part_in_r²SCAN_eV": 0.09}], "in_r²SCAN": {"bader_charge_without_and_with_the_hole_e": [0.85, 0.07], "correction_for_the_hole's_images_already_included_eV": 0.0}}], "agreement_of_the_functionals": {"shifts_whose_sign_they_agree_on": 8, "shifts_whose_sign_they_disagree_on": 0, "their_mean_span": "0.11 eV, or 6% of the shifts' mean size"}, "clean_face's_top_atoms'_binding_energies_in_r²SCAN_eV": ["Si bonded to 4 Ni and Si, 0.0 Å deep: 98.99", "Ni bonded to 4 Si, 0.0 Å deep: 852.90", "Si bonded to 5 Ni, 0.0 Å deep: 99.49", "Ni bonded to 5 Si, 0.1 Å deep: 852.82", "Ni bonded to 6 Si, 1.4 Å deep: 853.49", "Si bonded to 6 Ni and Si, 1.7 Å deep: 99.35", "Ni bonded to 6 Si, 2.0 Å deep: 853.55"], "structure": {"about": "In Å, with z along the outward normal. The atoms with lines are numbered, and the rest of the species and the slab's nearest atoms follow.", "cell_ang": [[10.179, 0.0, 0.0], [0.0, 11.095, 0.0], [0.0, 0.0, 20.0]], "atoms": ["Si1 0.00 0.00 0.00", "Cl2 3.07 -1.55 -0.31", "Cl3 -1.76 1.20 0.17", "Cl4 -0.53 -1.89 0.63", "Ni5 -1.52 1.94 -2.16", "Si6 0.18 0.35 -2.28", "Si7 2.69 -2.30 -2.24", "H 0.93 0.56 1.00", "Si -0.60 2.78 -4.00", "Ni 1.01 -3.80 -2.34", "Si -2.90 1.02 -3.72", "Si -2.27 4.15 -2.39", "Ni -1.40 -0.70 -3.71", "Ni 1.14 -1.27 -3.71", "Ni 3.56 -4.53 -2.48", "Ni 1.04 2.60 -2.47", "Ni 3.67 -0.66 -3.77", "Si 2.03 0.94 -3.76", "Si 4.58 -2.86 -3.74", "Ni -4.04 2.63 -2.47", "Si 1.98 -4.76 -4.05", "Si 0.19 -0.16 -5.53", "Si 2.74 -1.78 -5.55", "Ni -1.49 1.36 -5.60", "Si -0.46 -2.91 -3.78", "Si -2.38 -2.35 -2.37"]}, "run_times": ["the ground state of a slab in VASP, in PBEsol and then RPBE and then r²SCAN (85 atoms): 1,554 s on 16 vCPUs (Intel Xeon).", "a core hole of a slab in VASP, in PBEsol and then RPBE and then r²SCAN, 7 runs (85 atoms): 967 to 1,953 s each on 16 vCPUs (AMD EPYC, Intel Xeon)."]}